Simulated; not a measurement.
{"formula": "MnPd2Cu5", "space_group": "Pbam", "property": "relaxed structure and formation energy", "method": {"name": "r²SCAN", "program": "dft", "known_error": "On magnetic metals in our tests, it missed measured formation enthalpies by 0.08 eV per atom and volumes by 2% on average. Its competing phases and elements may have used any of our builds. Put on one zero, their energies agreed within 0.13 meV per atom in nine of ten, but about one magnetic run in fifty ended in another state."}, "notes": ["A learned potential took the relaxation's first steps, and DFT finished it. No distortion of lower symmetry was looked for, except any that an order of spins or orbitals brings, so the crystal may be unstable against one.", "The hull is built from a list of measured and predicted phases of these elements, in the same method. Most of those were relaxed by a learned potential and then loosely by DFT, which in a few left the potential's cell as it was.", "In our tests the cohesive energies of 22 transition metals missed by 0.4 eV per atom on average, and a compound carries its elements' errors in proportion.", "The states at the Fermi level are averaged over about 0.1 eV.", "A label such as Cu1 counts that element's sites, in the structure's order.", "The formation energy is relative to antiferromagnetic δ-Mn (lower in r²SCAN than its usual form), fcc Pd (ferromagnetic in r²SCAN, unlike the real metal; the moments lower that metal by about 10 meV per Pd atom) and fcc Cu.", "Our list of phases has no other structure of this formula, so none was compared.", "r²SCAN can give a metal moments that are too large, or that the real one lacks, and can choose the wrong order."], "structure": {"cell": {"a": 5.261, "b": 10.508, "c": 3.703}, "sites": [["Mn", "2a", 0, 0, 0], ["Pd", "4h", 0.2482, 0.375, 0.5], ["Cu", "2c", 0, 0.5, 0], ["Cu", "4g", 0.0016, 0.7485, 0], ["Cu", "4h", 0.2455, 0.6281, 0.5]], "relaxed_in": "r²SCAN", "before_relaxation": {"source": "a calculated one from the Alexandria database", "space_group": "Pbam", "cell": {"a": 5.293, "b": 10.578, "c": 3.761}, "sites": [["Mn", "2a", 0, 0, 0], ["Pd", "4h", 0.2492, 0.3757, 0.5], ["Cu", "2c", 0, 0.5, 0], ["Cu", "4g", 0.0014, 0.7493, 0], ["Cu", "4h", 0.2469, 0.6274, 0.5]]}}, "values": {"formation_energy_eV_per_atom": -0.166, "energy_above_hull_meV_per_atom": 21, "cohesive_energy_eV_per_atom": 4.03, "band_gap_eV": 0.0, "states_at_fermi_level_per_eV_per_atom": 0.26, "unenhanced_sommerfeld_coefficient_mJ_per_K2_per_mol_of_atoms": 0.61, "density_g_per_cm3": 9.5, "volume_Å3_per_atom": 12.79, "magnetic_order": "antiferromagnetic", "kind_of_order_is_decided_in_this_method": true, "net_moment_μB_per_formula_unit": 0.0, "dimensions_of_bonding": 3, "is_polar": false, "nearest_neighbours_Å": {"Cu–Cu": 2.58, "Pd–Cu": 2.59, "Mn–Pd": 2.63}, "neighbours": {"Mn": "4 Pd at 2.63 Å and 8 Cu (2 at 2.63, 2 at 2.64 and 4 at 2.65 Å) [cuboctahedron]", "Pd": "10 Cu at 2.59 to 2.66 Å and 2 Mn at 2.63 Å [cuboctahedron]", "Cu1": "6 Cu (2 at 2.61 and 4 at 2.63 Å), 4 Pd at 2.62 Å and 2 Mn at 2.63 Å [cuboctahedron]", "Cu2": "7 Cu (2 at 2.58, 1 at 2.61 and 4 at 2.63 Å), 4 Pd (2 at 2.62 and 2 at 2.63 Å) and 1 Mn at 2.64 Å [cuboctahedron]", "Cu3": "6 Cu (2 at 2.58 and 4 at 2.63 Å), 4 Pd (1 at 2.59, 1 at 2.60 and 2 at 2.66 Å) and 2 Mn at 2.65 Å [cuboctahedron]"}, "shortest_distances_of_other_pairs_Å": {"Mn–Mn": 3.7, "Pd–Pd": 3.7}, "lowest_mixture_of_other_formulas": [{"formula": "PdCu3", "space_group": "P4/mmm", "share_of_atoms": 0.5, "formation_energy_eV_per_atom": -0.102, "structure_is_from": "the Materials Project"}, {"formula": "MnPd", "space_group": "P4/mmm", "share_of_atoms": 0.25, "formation_energy_eV_per_atom": -0.544, "structure_is_from": "the Materials Project"}, {"formula": "Cu", "share_of_atoms": 0.25}], "energy_above_that_mixture_meV_per_atom": 21}, "notes_on_the_results": {"notes": ["The relaxed crystal is itself among the listed phases, one from Alexandria.", "Its electrons could fill whole bands, but these overlap the next by at least 1.71 eV."]}, "run_times": {"relaxation_and_ground_state": ["The learned potential PET-OMat, first guess at the structure, which DFT may not use (16 atoms): 7 s on 4 vCPUs (AMD EPYC).", "r²SCAN single point, 2 runs (16 atoms, spin-polarised): 28 s (48 k-points) and 2.6 min (420 k-points) on 4 vCPUs (Intel Xeon).", "r²SCAN relaxation (16 atoms, 180 k-points, spin-polarised, 5 steps): 4 s on one H100 GPU.", "r²SCAN single point, 14 runs (spin-polarised): from 9 s (16 atoms, 180 k-points, light settings) to 1.9 min (64 atoms, 48 k-points, light settings) on 16 vCPUs, summing to 8.0 min.", "r²SCAN single point with band energies (16 atoms, 420 k-points, bands at 309 k-points, spin-polarised): 5 s on one H100 GPU.", "Together these used 2.3 vCPU-hours and 9 s of an H100."]}}